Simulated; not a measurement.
{"material": "amorphous SiO₂/largely crystalline HfO₂ with an oxide layer of Sn", "family": "dipole layers between amorphous silica and largely crystalline hafnia", "design": {"dopant": "Sn", "codopant": null, "share": 50}, "added_cations_1e14_per_cm2": {"Sn": 7.26}, "method": "Learned potentials made this structure. NEP89 quenched the two films, and PET-MAD relaxed them, and then, with every mass set to 25 u, melted the middle of the stack at 5000 K, held it at 3200 K for 4.5 ps, cooled it to 1400 K in 9 ps and then to 100 K, and relaxed it. r²SCAN at 500 eV (PAW, Γ point, dipole correction) then relaxed it for up to 12 steps, towards 0.12 eV/Å. Atoms tagged 0 stayed where the potentials put them, and those tagged 2 moved as one body. The undoped stacks' and crystalline oxides' values were calculated beforehand in the DFT code, with the same PAW files. A threshold shift is the vacuum step of a blank, which is the same stack with a layer of HfO₂, less this stack's.", "check_against_measurements": "This method missed its check: for six elements, differences between mean shifts were 0.32 V off, where 0.25 was allowed and predicting no change gives 0.44. That supports a large change's direction, and not its size. The other quantities are unchecked. No measured shift was compared for Sn.", "limits": "There is no silicon channel, gate metal or fixed charge, and the layer was put at the interface by hand. The potentials have no explicit long-range electrostatics. PET-MAD's energies favour large dipoles more than r²SCAN's do, so it probably exaggerates differences between layers. The slab's free faces can set its gap. The melt's height is fixed by an assumed volume for each oxide, which the added thickness mostly repeats.", "note": "This is one small glass. Its step scatters from glass to glass by 0.6 to 1.2 V, depending on the layer, so only the mean of many is a prediction. A state's shares are as the DFT code divides it among the atoms, and another division would give other shares.", "zero_of_the_shifts": "The blank only adds HfO₂ to HfO₂, which should shift nothing, yet its vacuum step lies 0.26 ± 0.05 V from that of the stack with no layer, for an unknown cause. So the zero of these shifts is unsure by about that much, and those from the blank were mostly more negative than the measured ones. This layer's mean shift is negative from the blank and positive from the stack with no layer, so the calculation doesn't show which way it moves a threshold.", "threshold_shift_of_all_cells_V": {"mean": -0.005, "standard_error": 0.066, "cells": 121, "mean_from_the_stack_with_no_layer": 0.246}, "r2SCAN": {"vacuum_step_hafnia_less_silica_eV": -1.721, "slab_gap_eV": 2.612, "highest_filled_state_shares": {"Si": 0.0, "O": 0.96, "Hf": 0.03, "Sn": 0.01}, "lowest_empty_state_shares": {"Si": 0.04, "O": 0.58, "Hf": 0.02, "Sn": 0.36}, "threshold_shift_V": 0.241, "largest_force_left_eV_per_angstrom": 0.292, "dopants": {"Sn": {"effective_coordination_number": 4.71, "oxygen_bond_angstrom": 2.015, "share_of_its_oxygens_on_Si": 0.5, "share_of_its_oxygens_on_Hf": 0.27}}, "Si_O_Si_bridges": 41, "oxygens_on_one_Si": 14, "O_O_bonds": 0}, "structure_from_the_learned_potentials": {"cell_angstrom": [10.5, 10.5, 29.0], "elements": "Si O Si O O O O O O Si O O Si O O O Si O O O Si O O O Si O O O O O Si O Si Si Si Si Si Si O O O O O Si Si O O O Si O O Si O Si Si O O Si O Si O O O O Si O O O O O Si O O Hf O O O O O O O O Hf Hf O Hf O O Hf O O O O O O O O O Hf Hf Hf Hf Hf Hf Hf O Hf O O O O O Hf Hf Hf Hf O O O Hf O O O Hf O O O Hf O O O O O Hf Hf O O O O Hf O Hf O O Sn O O O O O Sn Sn O O O O O O O O O Sn O O Sn Sn Sn Sn", "tags": "001010011000010001111111000001010000111000110110110101100110010001101110211221221112112121212112221212111221111211212211222211222212122112121221111111111111111111111111", "positions_angstrom": [[4.132, 8.754, 5.835], [2.688, 8.373, 5.133], [10.056, 10.129, 16.416], [7.721, 10.191, 6.196], [0.676, 8.679, 11.67], [3.812, 10.216, 6.443], [1.936, 1.716, 5.953], [4.298, 4.318, 10.343], [7.984, 9.679, 13.091], [5.612, 3.394, 6.547], [0.353, 2.418, 8.043], [10.269, 0.332, 6.549], [8.254, 7.881, 8.37], [9.357, 2.905, 10.208], [8.756, 3.938, 7.805], [3.432, 5.638, 8.253], [9.342, 2.672, 8.636], [1.595, 0.275, 10.311], [0.8, 3.388, 14.125], [6.84, 3.558, 10.556], [4.218, 8.622, 10.592], [6.164, 5.814, 9.499], [8.948, 4.094, 12.391], [1.577, 6.653, 10.14], [0.407, 1.832, 6.505], [3.043, 1.366, 8.223], [9.001, 9.326, 8.353], [4.945, 4.82, 6.123], [0.233, 7.231, 5.454], [10.064, 0.488, 12.017], [9.237, 6.753, 5.893], [3.692, 7.91, 9.276], [8.638, 3.799, 6.178], [2.546, 6.866, 8.878], [3.883, 5.871, 6.698], [1.753, 7.31, 5.98], [1.697, 7.424, 11.598], [8.166, 3.055, 11.297], [4.155, 10.202, 10.222], [9.83, 2.774, 5.678], [2.514, 5.866, 5.803], [5.71, 3.415, 8.151], [2.03, 1.564, 16.222], [3.22, 3.563, 11.281], [7.04, 8.724, 5.977], [5.062, 0.353, 17.968], [3.797, 8.966, 15.688], [8.46, 1.379, 8.159], [5.727, 4.256, 9.585], [2.002, 0.12, 12.967], [4.424, 7.41, 6.723], [4.55, 4.46, 14.042], [5.634, 8.903, 5.173], [6.726, 6.866, 10.638], [0.989, 10.283, 11.755], [9.16, 6.843, 7.516], [8.917, 5.226, 5.465], [3.053, 0.845, 9.821], [8.049, 7.466, 9.893], [3.354, 1.25, 6.654], [6.888, 8.104, 7.498], [1.313, 6.324, 12.709], [7.098, 3.296, 5.882], [4.581, 2.198, 6.143], [8.854, 0.055, 7.309], [5.518, 6.576, 17.632], [7.779, 1.654, 11.987], [1.863, 7.658, 7.6], [3.557, 4.0, 12.816], [5.713, 8.124, 10.902], [8.697, 0.634, 12.871], [8.114, 7.74, 5.23], [9.165, 1.536, 23.813], [6.703, 1.598, 18.584], [8.117, 3.221, 18.091], [6.356, 1.534, 23.863], [9.166, 5.038, 23.81], [0.101, 8.533, 20.149], [1.426, 3.285, 22.051], [3.921, 8.534, 23.814], [8.051, 8.451, 20.175], [8.028, 4.941, 20.12], [1.478, 8.448, 18.679], [10.46, 10.283, 23.439], [8.02, 6.722, 18.239], [4.201, 3.336, 19.74], [3.916, 1.541, 23.809], [5.391, 5.181, 19.883], [7.793, 1.535, 22.34], [7.743, 10.254, 18.425], [3.957, 6.784, 21.854], [6.073, 4.154, 13.654], [9.172, 8.536, 23.813], [5.314, 1.543, 20.089], [10.404, 9.667, 17.96], [3.913, 5.038, 23.814], [6.355, 5.034, 23.864], [3.951, 3.292, 21.854], [6.818, 4.972, 18.461], [5.21, 6.785, 23.44], [6.9, 8.408, 18.345], [2.545, 5.036, 22.338], [9.491, 3.233, 19.682], [9.447, 6.738, 19.759], [4.165, 6.808, 19.7], [6.676, 3.285, 22.05], [10.463, 6.785, 23.435], [6.802, 1.444, 16.403], [0.804, 9.668, 15.494], [8.079, 1.577, 20.19], [0.067, 1.365, 19.711], [9.202, 3.284, 21.856], [1.508, 5.101, 18.433], [1.592, 1.685, 18.345], [7.793, 5.035, 22.339], [4.036, 10.372, 19.699], [9.205, 10.284, 21.856], [1.106, 5.036, 23.861], [9.261, 6.551, 13.852], [9.327, 10.216, 19.75], [1.106, 1.534, 23.867], [6.362, 8.536, 23.865], [6.679, 10.284, 22.048], [5.205, 3.285, 23.437], [5.295, 8.567, 19.528], [8.228, 4.302, 15.455], [6.681, 6.786, 22.053], [5.213, 10.283, 23.438], [1.429, 10.286, 22.051], [3.956, 10.282, 21.857], [2.47, 10.251, 18.345], [9.206, 6.786, 21.853], [0.362, 3.341, 18.165], [2.548, 8.536, 22.34], [2.542, 1.536, 22.34], [2.785, 1.584, 20.134], [2.847, 5.067, 20.156], [1.432, 6.787, 22.046], [2.861, 3.298, 18.237], [10.456, 3.284, 23.44], [9.793, 1.215, 16.744], [7.798, 8.535, 22.341], [1.112, 8.534, 23.863], [2.856, 8.542, 20.243], [0.509, 4.546, 12.599], [6.793, 6.984, 14.738], [1.652, 5.073, 16.463], [3.438, 2.032, 10.84], [7.108, 6.207, 12.021], [2.818, 6.899, 18.258], [2.486, 10.46, 14.855], [7.669, 5.301, 13.73], [0.044, 5.002, 19.996], [4.218, 6.017, 14.476], [5.609, 3.333, 18.237], [0.303, 6.81, 18.242], [4.266, 0.825, 14.587], [8.955, 1.347, 14.273], [6.266, 8.863, 16.412], [4.078, 3.557, 15.302], [1.625, 3.882, 11.116], [2.154, 3.462, 15.565], [3.195, 8.085, 11.773], [8.811, 9.218, 15.94], [8.349, 8.209, 14.333], [5.01, 7.295, 15.742], [8.464, 2.424, 15.842], [5.328, 0.086, 16.022]]}, "structure_after_r2SCAN": {"cell_angstrom": [10.5, 10.5, 29.0], "elements": "Si O Si O O O O O O Si O O Si O O O Si O O O Si O O O Si O O O O O Si O Si Si Si Si Si Si O O O O O Si Si O O O Si O O Si O Si Si O O Si O Si O O O O Si O O O O O Si O O Hf O O O O O O O O Hf Hf O Hf O O Hf O O O O O O O O O Hf Hf Hf Hf Hf Hf Hf O Hf O O O O O Hf Hf Hf Hf O O O Hf O O O Hf O O O Hf O O O O O Hf Hf O O O O Hf O Hf O O Sn O O O O O Sn Sn O O O O O O O O O Sn O O Sn Sn Sn Sn", "tags": "001010011000010001111111000001010000111000110110110101100110010001101110211221221112112121212112221212111221111211212211222211222212122112121221111111111111111111111111", "positions_angstrom": [[4.132, 8.754, 5.835], [2.688, 8.373, 5.133], [10.189, 9.559, 15.995], [7.721, 10.191, 6.196], [0.623, 8.5, 11.718], [3.812, 10.216, 6.443], [1.936, 1.716, 5.953], [4.16, 4.147, 10.31], [7.964, 9.334, 12.684], [5.612, 3.394, 6.547], [0.353, 2.418, 8.043], [10.269, 0.332, 6.549], [8.254, 7.881, 8.37], [9.302, 2.832, 10.202], [8.756, 3.938, 7.805], [3.432, 5.638, 8.253], [9.342, 2.672, 8.636], [1.6, -0.054, 10.137], [0.676, 3.183, 13.959], [6.73, 3.378, 10.521], [4.225, 8.648, 10.589], [6.094, 5.723, 9.761], [8.77, 3.774, 12.364], [1.619, 6.624, 10.158], [0.407, 1.832, 6.505], [3.043, 1.366, 8.223], [9.001, 9.326, 8.353], [4.945, 4.82, 6.123], [0.233, 7.231, 5.454], [9.965, 0.284, 11.664], [9.237, 6.753, 5.893], [3.702, 7.904, 9.291], [8.638, 3.799, 6.178], [2.546, 6.866, 8.878], [3.883, 5.871, 6.698], [1.753, 7.31, 5.98], [1.763, 7.343, 11.632], [8.046, 2.809, 11.218], [4.19, 10.227, 10.207], [9.83, 2.774, 5.678], [2.514, 5.866, 5.803], [5.71, 3.415, 8.151], [2.146, 1.202, 15.822], [2.97, 3.491, 11.202], [7.04, 8.724, 5.977], [5.065, -0.055, 17.594], [3.971, 8.61, 15.288], [8.46, 1.379, 8.159], [5.631, 4.161, 9.628], [1.842, 0.083, 12.82], [4.424, 7.41, 6.723], [4.556, 4.198, 13.814], [5.634, 8.903, 5.173], [6.737, 6.89, 10.698], [0.915, 10.109, 11.585], [9.16, 6.843, 7.516], [8.917, 5.226, 5.465], [2.982, 0.748, 9.761], [8.023, 7.428, 9.875], [3.354, 1.25, 6.654], [6.888, 8.104, 7.498], [1.52, 6.24, 12.757], [7.098, 3.296, 5.882], [4.581, 2.198, 6.143], [8.854, 0.055, 7.309], [5.601, 6.164, 17.298], [7.642, 1.344, 11.734], [1.863, 7.658, 7.6], [3.382, 3.756, 12.765], [5.706, 8.123, 10.951], [8.616, 0.331, 12.554], [8.114, 7.74, 5.23], [9.23, 1.056, 23.434], [6.753, 1.104, 18.269], [8.238, 2.659, 17.738], [6.421, 1.054, 23.484], [9.231, 4.559, 23.432], [0.178, 8.059, 19.777], [1.491, 2.805, 21.673], [3.986, 8.055, 23.435], [8.122, 7.971, 19.808], [8.098, 4.421, 19.716], [1.522, 7.974, 18.265], [10.525, 9.803, 23.061], [8.101, 6.243, 17.89], [4.277, 2.876, 19.368], [3.981, 1.061, 23.43], [5.471, 4.735, 19.465], [7.858, 1.056, 21.961], [7.801, 9.785, 18.07], [4.022, 6.304, 21.476], [6.017, 3.911, 13.224], [9.237, 8.057, 23.435], [5.366, 1.056, 19.756], [10.311, 9.032, 17.555], [3.978, 4.559, 23.436], [6.42, 4.554, 23.486], [4.016, 2.812, 21.475], [6.915, 4.49, 18.042], [5.275, 6.305, 23.061], [6.975, 7.932, 18.025], [2.61, 4.556, 21.959], [9.58, 2.745, 19.332], [9.529, 6.255, 19.386], [4.23, 6.352, 19.325], [6.741, 2.806, 21.672], [10.528, 6.305, 23.057], [6.919, 0.995, 16.102], [1.123, 9.119, 15.358], [8.154, 1.095, 19.841], [0.129, 0.866, 19.275], [9.267, 2.804, 21.478], [1.587, 4.632, 18.066], [1.663, 1.239, 17.93], [7.858, 4.556, 21.961], [4.06, 9.908, 19.316], [9.27, 9.804, 21.477], [1.172, 4.556, 23.482], [9.464, 5.933, 13.634], [9.396, 9.73, 19.369], [1.171, 1.054, 23.488], [6.427, 8.057, 23.487], [6.744, 9.804, 21.669], [5.271, 2.806, 23.059], [5.349, 8.125, 19.167], [8.017, 3.835, 15.414], [6.746, 6.307, 21.674], [5.278, 9.804, 23.059], [1.494, 9.806, 21.673], [4.021, 9.802, 21.478], [2.472, 9.793, 17.95], [9.271, 6.307, 21.475], [0.419, 2.883, 17.768], [2.614, 8.057, 21.961], [2.607, 1.056, 21.962], [2.837, 1.122, 19.746], [2.926, 4.606, 19.782], [1.497, 6.307, 21.667], [2.937, 2.847, 17.874], [10.521, 2.804, 23.061], [9.993, 0.663, 16.337], [7.863, 8.056, 21.962], [1.178, 8.054, 23.484], [2.9, 8.079, 19.851], [0.363, 4.627, 12.687], [7.053, 6.553, 14.666], [1.738, 4.679, 16.108], [3.055, 1.943, 10.819], [7.333, 6.433, 12.139], [2.898, 6.447, 17.873], [2.62, 10.094, 14.542], [7.668, 4.846, 13.701], [0.123, 4.515, 19.641], [4.351, 5.78, 14.17], [5.71, 2.846, 17.905], [0.373, 6.312, 17.883], [4.386, 0.475, 14.236], [8.907, 1.019, 13.961], [6.399, 8.498, 16.113], [4.196, 3.31, 15.116], [1.424, 3.976, 11.11], [2.242, 3.091, 15.165], [3.195, 8.142, 11.782], [9.039, 8.745, 15.223], [8.429, 7.702, 13.662], [5.163, 6.967, 15.467], [8.621, 1.966, 15.646], [5.456, -0.296, 15.658]]}, "run_times": ["melt and quench of 2 cells with the learned potential PET-MAD, 64 runs (168 atoms): 2,210 to 6,397 s each on 4 vCPUs (AMD EPYC, Intel Xeon).", "r²SCAN relaxation, 126 runs (168 atoms): 108 to 1,826 s each on 16 vCPUs (AMD EPYC, Intel Xeon).", "HSE06 single point, 4 runs (168 atoms): 455 to 894 s each on 16 vCPUs (AMD EPYC, Intel Xeon)."]}